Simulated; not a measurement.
{"formula": "NiScTeO6", "space_group": "P4_2nm", "property": "phonon spectrum", "method": {"name": "harmonic phonons by finite displacements in r²SCAN+U", "program": "The DFT code for the forces and phonopy 4.13 for the interpolation, with our own scripts for the force constants and sums", "known_error": "In our tests of r²SCAN on magnetic insulators, mostly with a U, the highest optical frequency at Γ, without any longitudinal shift, was typically 1% from the measured one and at worst 35% (17 crystals), and the entropy, which lacks the spins' part, up to 22% too low (4)."}, "notes": ["The force constants are from frozen waves at 8 distinct wavevectors, on a superlattice that is at least 9 Å across.", "Its magnetic state has less symmetry than its space group, as has any distortion that comes with it, which can split modes, and where it makes two kinds of one named point, the softer is listed.", "The sums over the modes are given whether or not the crystal survives to each temperature, and leave out anharmonicity, thermal expansion and the spins' part.", "An instability between the calculated wavevectors could be missed, as could a weak one to a uniform strain.", "The Debye temperature is that of a Debye spectrum with the same mean frequency, and can lie far from the usual one, which rests on the sound waves.", "The dispersion's lines are in the reciprocal axes of the conventional cell, and run from Γ up to the wave that doubles the primitive cell. A point with * is interpolated, which is least sure for the lowest branches, and can make a real mode imaginary. On a superlattice under 10 Å across, a low mode with * can be off by half or more, as one was in our test of HfVGe. The moments make some equivalent directions unlike. Each line is only one of those, and its indices don't say which. Here the interpolation may well make the lowest modes too soft. Without the LO–TO splitting, its longitudinal modes may be too low at ζ = 0, and any interpolated point is less sure.", "Wavevectors q are in the reciprocal axes of the conventional cell.", "The values leave out spin–orbit coupling.", "The remaining notes are on the crystal's structure and ground state.", "In our tests on oxides, the gap in r²SCAN with a U missed measured ones by 0.5 eV on average, and was about as often too wide as too narrow.", "r²SCAN+U can choose the wrong magnetic order, or give one to a crystal that really has none."], "caution": "Some of these results are doubtful; see the notes after them.", "values": {"has_imaginary_modes": false, "highest_frequency_cm-1": 763, "optical_frequencies_at_gamma_cm-1": [103, 105, 115, 163, 164, 173, 178, 200, 201, 240, 245, 253, 260, 261, 276, 290, 291, 292, 293, 295, 316, 322, 327, 335, 345, 380, 391, 400, 412, 456, 460, 468, 492, 508, 509, 518, 531, 548, 577, 579, 601, 616, 621, 633, 645, 646, 649, 725, 733, 743, 762], "frequencies_at_zone_boundary_cm-1": {"Z": [51, 51, 68, 68, 140, 140, 142, 142, 189, 189, 208, 208, 224, 224, 254, 254, 267, 267, 282, 282, 288, 288, 299, 299, 317, 317, 361, 361, 387, 387, 419, 419, 452, 452, 503, 503, 512, 512, 532, 532, 576, 576, 605, 605, 622, 622, 641, 641, 648, 648, 731, 731, 752, 752], "X": [52, 103, 125, 125, 153, 160, 169, 176, 178, 191, 209, 209, 220, 223, 230, 237, 248, 251, 269, 274, 290, 297, 312, 322, 331, 337, 351, 354, 363, 370, 380, 387, 456, 472, 487, 489, 505, 506, 529, 541, 542, 543, 600, 614, 621, 634, 657, 660, 691, 695, 718, 723, 739, 750], "A": [95, 98, 111, 113, 157, 162, 163, 190, 194, 196, 213, 216, 225, 237, 241, 245, 248, 252, 266, 267, 281, 281, 306, 312, 329, 331, 349, 350, 368, 374, 414, 415, 455, 457, 490, 491, 493, 499, 526, 532, 537, 556, 578, 581, 616, 621, 650, 650, 687, 697, 726, 743, 747, 748], "R": [96, 100, 128, 135, 156, 160, 167, 171, 188, 201, 208, 209, 216, 220, 240, 245, 246, 256, 265, 268, 274, 290, 293, 297, 330, 331, 356, 356, 366, 373, 391, 399, 452, 468, 494, 494, 513, 516, 529, 535, 537, 542, 601, 615, 624, 627, 656, 660, 695, 696, 719, 719, 740, 745], "M": [100, 100, 112, 112, 131, 131, 175, 175, 187, 187, 205, 205, 230, 230, 249, 249, 270, 270, 284, 284, 302, 302, 310, 310, 328, 328, 340, 340, 358, 358, 402, 402, 466, 466, 488, 488, 498, 498, 531, 531, 547, 547, 581, 581, 616, 616, 651, 651, 690, 690, 735, 735, 747, 747]}, "dispersion_cm-1": {"(ζ, 0, 0)": {"ζ = 0": [0, 0, 0, 103, 105, 115, 163, 164, 173, 178, 200, 201, 239, 245, 253, 260, 261, 276, 290, 291, 292, 293, 295, 316, 322, 327, 335, 345, 380, 391, 400, 412, 456, 460, 468, 492, 508, 509, 518, 531, 548, 577, 579, 601, 615, 621, 633, 645, 646, 649, 725, 733, 743, 762], "ζ = 1/4*": [48, 65, 99, 114, 126, 152, 155, 167, 172, 182, 197, 211, 232, 238, 241, 247, 257, 269, 274, 286, 295, 303, 303, 308, 331, 332, 338, 356, 370, 378, 384, 406, 462, 465, 476, 485, 508, 512, 525, 537, 538, 559, 593, 612, 619, 627, 645, 652, 658, 670, 724, 729, 737, 762], "ζ = 1/2": [84, 84, 126, 126, 157, 157, 172, 172, 182, 182, 209, 209, 226, 226, 230, 230, 253, 253, 272, 272, 291, 291, 317, 317, 333, 333, 358, 358, 361, 361, 388, 388, 468, 468, 482, 482, 509, 509, 536, 536, 542, 542, 608, 608, 628, 628, 658, 658, 690, 690, 719, 719, 746, 746]}, "(ζ, ζ, 0)": {"ζ = 0": [0, 0, 0, 103, 105, 115, 163, 164, 173, 178, 200, 201, 239, 245, 253, 260, 261, 276, 290, 291, 292, 293, 295, 316, 322, 327, 335, 345, 380, 391, 400, 412, 456, 460, 468, 492, 508, 509, 518, 531, 548, 577, 579, 601, 615, 621, 633, 645, 646, 649, 725, 733, 743, 762], "ζ = 1/4*": [63, 81, 99, 127, 140, 151, 162, 173, 182, 190, 194, 206, 220, 227, 241, 255, 259, 265, 277, 288, 294, 298, 304, 321, 325, 332, 337, 359, 360, 381, 386, 396, 459, 468, 481, 489, 503, 511, 525, 534, 538, 562, 581, 612, 616, 628, 649, 656, 668, 685, 717, 730, 742, 762], "ζ = 1/2": [100, 100, 112, 112, 131, 131, 175, 175, 187, 187, 205, 205, 230, 230, 249, 249, 270, 270, 284, 284, 302, 302, 310, 310, 328, 328, 340, 340, 358, 358, 402, 402, 466, 466, 488, 488, 498, 498, 531, 531, 547, 547, 581, 581, 616, 616, 651, 651, 690, 690, 735, 735, 747, 747]}, "(0, 0, ζ)": {"ζ = 0": [0, 0, 0, 103, 105, 115, 163, 164, 173, 178, 200, 201, 239, 245, 253, 260, 261, 276, 290, 291, 292, 293, 295, 316, 322, 327, 335, 345, 380, 391, 400, 412, 456, 460, 468, 492, 508, 509, 518, 531, 548, 577, 579, 601, 615, 621, 633, 645, 646, 649, 725, 733, 743, 762], "ζ = 1/4*": [29, 29, 70, 89, 91, 122, 164, 175, 178, 180, 202, 203, 230, 238, 245, 253, 271, 276, 288, 289, 290, 292, 296, 296, 320, 321, 340, 365, 382, 390, 409, 416, 455, 457, 496, 497, 507, 508, 529, 530, 557, 576, 578, 609, 618, 622, 634, 645, 646, 653, 726, 734, 746, 759], "ζ = 1/2": [51, 51, 68, 68, 140, 140, 142, 142, 189, 189, 208, 208, 224, 224, 254, 254, 267, 267, 282, 282, 288, 288, 299, 299, 317, 317, 361, 361, 387, 387, 419, 419, 452, 452, 503, 503, 512, 512, 532, 532, 576, 576, 605, 605, 622, 622, 641, 641, 648, 648, 731, 731, 752, 752]}}, "density_of_states": {"bin_width_cm-1": 40, "percent_of_modes": [0, 1, 4, 5, 8, 7, 9, 9, 6, 6, 1, 4, 7, 7, 3, 5, 5, 3, 7, 0]}, "mean_frequency_cm-1": 390, "mean_frequency_by_element_cm-1": {"Ni": 273, "Sc": 277, "Te": 240, "O": 453}, "debye_temperature_of_the_mean_frequency_K": 747, "widest_gap_cm-1": 24, "branch_groups": [{"branches": 32, "range_cm-1": [0, 422], "kinetic_energy_percent": {"O": 50, "Ni": 17, "Sc": 17, "Te": 16}}, {"branches": 18, "range_cm-1": [446, 700], "kinetic_energy_percent": {"O": 91}}, {"branches": 4, "range_cm-1": [716, 763], "kinetic_energy_percent": {"O": 96}}], "zero_point_energy_meV_per_atom": 72.4, "vibrational_free_energy_meV_per_atom": {"50 K": 72, "100 K": 71, "200 K": 64, "298 K": 50, "600 K": -27, "1000 K": -185}, "vibrational_entropy_J_per_K_mol_atoms": {"50 K": 0.8, "100 K": 3.4, "200 K": 10.4, "298 K": 16.9, "600 K": 31.5, "1000 K": 43.6}, "isochoric_heat_capacity_J_per_K_mol_atoms": {"50 K": 1.8, "100 K": 6.4, "200 K": 14.0, "298 K": 18.3, "600 K": 22.9, "1000 K": 24.2}, "isochoric_specific_heat_at_298_K_J_per_g_K": 0.505, "mean_on_site_force_constant_N_per_m": {"Ni": 304, "Sc": 246, "Te": 635, "O": 227}, "rms_displacement_along_one_axis_at_298_K_Å": null, "rms_displacement_along_one_axis_at_0_K_Å": null, "rms_displacement_by_axis_at_298_K_Å": null}, "structure": {"cell": {"a": 4.691, "c": 9.043}, "sites": [["Ni", "2a", 0, 0, 0], ["Sc", "2a", 0, 0, 0.3303], ["Te", "2a", 0, 0, 0.6648], ["O", "4c", 0.1815, 0.1815, 0.8337], ["O", "4c", 0.1949, 0.1949, 0.5119], ["O", "4c", 0.2046, 0.2046, 0.1621]], "relaxed_in": "r²SCAN+U (U = 2.4 eV on Ni)", "starting_structure": "a calculated one from the Alexandria database"}, "ground_state": {"method": "r²SCAN+U", "program": "dft", "energy_above_hull_meV_per_atom": 93, "magnetic_order": "antiferromagnetic"}, "notes_on_the_results": {"notes": ["No Born charges could be had, so the LO–TO splitting is left out near Γ, and the top of each band of modes may be too low. So may the highest frequency, and any gap between the bands may be too wide or not be real.", "No mode is imaginary at the wavevectors that were calculated. Between them the interpolation dips to 22i cm⁻¹ in a few modes, which is probably its own error. Calculated directly at q = (1/6, 0, 1/6), where it gave 22i, the lowest mode is 36 cm⁻¹.", "The zone's boundary is listed only where a wave doubles the cell. The softest mode there has 41% of its kinetic energy on Te, 30% on O, 15% on Ni and 14% on Sc, and moves the atoms mostly perpendicular to c. O moves furthest.", "The displacements are unsettled and may be far off, and the sums at 50 to 200 K are less sure than the rest, since they rest on the longest waves, which the interpolation makes too soft.", "The forces are those of its calculated antiferromagnetic order at 0 K.", "The remaining notes are on the crystal's structure and ground state.", "In its magnetic order, a distortion strains the crystal by up to 0.9% and shifts atoms by up to 0.05 Å, which is averaged out in the structure that is given.", "The ground state's band edges weren't searched for again with spin–orbit coupling, so its gap with that may be too wide."]}, "run_times": {"this_property": ["r²SCAN+U single point, 247 runs (spin-polarised): from 87 s (36 atoms, 144 k-points) to 11 min (72 atoms, 80 k-points) on 16 vCPUs, summing to 20 h.", "r²SCAN+U single point, 27 runs (216 atoms, 24 k-points, spin-polarised): 11 to 16 min each on 32 vCPUs (AMD EPYC), summing to 5.8 h.", "PBEsol+U single point, 2 runs (36 atoms, 24 k-points, spin-polarised): 28 to 30 s each on 4 vCPUs (AMD EPYC).", "PBEsol+U single point (36 atoms, 224 k-points, spin-polarised): 1.9 min on 16 vCPUs (AMD EPYC).", "PBEsol+U search for the lowest filling of the orbitals (36 atoms, 12 k-points, spin-polarised, light settings): 15 min on 4 vCPUs (Intel Xeon).", "PBEsol+U relaxation (36 atoms, 96 k-points, spin-polarised, 11 steps): 2.0 min on 16 vCPUs (AMD EPYC).", "PBEsol+U single point with band energies (36 atoms, 224 k-points, bands at 175 k-points, spin-polarised): 2.9 min on 16 vCPUs (AMD EPYC).", "phonopy, phonon spectrum and thermal properties from given force constants (18 atoms): 2 s on 4 vCPUs (Intel Xeon).", "phonopy, phonon density of states from given force constants (18 atoms): 1 s on 4 vCPUs (Intel Xeon).", "phonopy, phonon dispersion from given force constants (18 atoms): 1 s on 4 vCPUs (Intel Xeon).", "Together these used 503 vCPU-hours."]}}